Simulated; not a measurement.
{"formula": "Ta2NiSe5", "space_group": "Cmcm", "property": "Seebeck coefficient against doping and temperature", "of": {"carriers": "holes"}, "method": {"name": "Boltzmann equation at a constant relaxation time, on HSE06's bands with spin–orbit coupling, as our own script fitted them to its levels and r²SCAN's", "program": "The DFT code and BoltzTraP2 26.3.1", "known_error": "In our tests on five undoped semimetals at 300 K, it had the wrong sign in two, and missed the measured coefficients by 8 to 79 μV/K, while it gave another, Fe₂VAl, a false gap of about 1 eV. In later tests with the DFT code on ScAs and WSi₂, whose bands overlap by over 1 eV, it had the right signs, and missed their small coefficients by up to 7 μV/K. In our tests on 16 doped crystals with gaps under 1 eV in r²SCAN, it missed 66 measured coefficients by 20 μV/K in the median, and nine in ten by under 70."}, "notes": ["BoltzTraP2 interpolated the bands from 630 k-points that symmetry leaves distinct, and misses further points near the edges by about 10 meV.", "Each mass is that of one parabolic band with as many holes and the same conductivity or Seebeck coefficient. Those are of the holes alone, and count the undoped crystal's own among them. The Seebeck mass is null where no such band was found.", "While one sign of carrier conducts, the coefficient depends on how the relaxation time changes with energy, and not on its length. The second set of values has scattering in proportion to the density of states, which in doped crystals missed measurements by more, nearly always falling short, and sometimes had the wrong sign. Among undoped semimetals it had the measured sign in CoSi, NbP, NbAs, TaAs and ScAs, but on r²SCAN's bands not in Fe₂VAl.", "Doping only moves the Fermi level in the static crystal's bands, which is crude at 10²¹ per cm³. Phonon drag and polarons are left out, and whether the crystal can be so doped or so heated isn't calculated."], "caution": "Some of these results are doubtful; see the notes after them.", "values": {"net_doping_per_cm3": [1e+18, 1e+19, 1e+20, 1e+21], "seebeck_coefficient_microvolt_per_K": {"300 K": [5, 7, 32, -4], "600 K": [5, 6, 23, 9], "900 K": [-4, -3, 8, 20]}, "seebeck_coefficient_with_scattering_by_density_of_states_microvolt_per_K": {"300 K": [30, 32, 57, -22], "600 K": [57, 59, 74, -7], "900 K": [47, 48, 56, 5]}, "seebeck_coefficient_by_axis_microvolt_per_K": {"a": {"300 K": [2, 5, 32, -4], "600 K": [1, 3, 20, 8], "900 K": [-9, -8, 3, 16]}, "b": {"300 K": [-19, -19, -12, -12], "600 K": [-28, -27, -25, -6], "900 K": [-29, -29, -27, 19]}, "c": {"300 K": [37, 38, 48, -6], "600 K": [59, 60, 65, 23], "900 K": [73, 73, 74, 54]}}, "conductivity_over_relaxation_time_1e18_per_ohm_m_s": {"300 K": [21, 21, 23, 64], "600 K": [32, 32, 33, 61], "900 K": [41, 41, 41, 58]}, "conductivity_over_relaxation_time_by_axis_1e18_per_ohm_m_s": {"a": {"300 K": [57, 57, 59, 170], "600 K": [86, 87, 88, 160], "900 K": [110, 110, 110, 160]}, "b": {"300 K": [2.4, 2.4, 2.3, 2.1], "600 K": [2.5, 2.5, 2.4, 2.0], "900 K": [2.6, 2.6, 2.5, 2.2]}, "c": {"300 K": [5.4, 5.5, 6.1, 16], "600 K": [7.2, 7.2, 7.8, 17], "900 K": [8.5, 8.6, 9.1, 17]}}, "undoped_seebeck_coefficient_microvolt_per_K": {"300 K": 4, "600 K": 5, "900 K": -4}, "undoped_seebeck_coefficient_with_scattering_by_density_of_states_microvolt_per_K": {"300 K": 29, "600 K": 57, "900 K": 47}, "undoped_seebeck_coefficient_by_axis_microvolt_per_K": {"a": {"300 K": 2, "600 K": 1, "900 K": -9}, "b": {"300 K": -19, "600 K": -28, "900 K": -29}, "c": {"300 K": 37, "600 K": 59, "900 K": 73}}, "undoped_conductivity_over_relaxation_time_1e18_per_ohm_m_s": {"300 K": 21, "600 K": 32, "900 K": 41}, "undoped_conductivity_over_relaxation_time_by_axis_1e18_per_ohm_m_s": {"a": {"300 K": 57, "600 K": 86, "900 K": 110}, "b": {"300 K": 2.4, "600 K": 2.5, "900 K": 2.6}, "c": {"300 K": 5.4, "600 K": 7.2, "900 K": 8.5}}, "undoped_carriers_of_each_sign_per_cm3": {"300 K": 1.2e+20, "600 K": 2.1e+20, "900 K": 2.9e+20}, "fermi_level_below_the_valence_band_top_eV": {"300 K": [0.06, 0.06, 0.08, 0.32], "600 K": [0.07, 0.07, 0.09, 0.31], "900 K": [0.08, 0.08, 0.1, 0.31]}, "conductivity_mass_in_electron_masses": {"300 K": [0.29, 0.29, 0.3, 0.44], "600 K": [0.32, 0.32, 0.33, 0.46], "900 K": [0.36, 0.36, 0.36, 0.5]}, "seebeck_mass_in_electron_masses": {"300 K": [1.4, 1.4, 1.4, null], "600 K": [1.1, 1.1, 1.1, 0.18], "900 K": [0.86, 0.85, 0.82, 0.33]}, "highest_power_factor_over_relaxation_time_1e10_W_per_m_K2_s": {"300 K": 12, "600 K": 10, "900 K": 5.3}, "doping_at_that_power_factor_per_cm3": {"300 K": 4e+20, "600 K": 5e+20, "900 K": 6e+20}, "seebeck_coefficient_at_that_power_factor_microvolt_per_K": {"300 K": 57, "600 K": 48, "900 K": 33}, "overlap_of_these_bands_eV": 0.09}, "structure": {"cell": {"a": 3.497, "b": 12.941, "c": 15.649}, "sites": [["Ni", "4c", 0, 0.2035, 0.25], ["Ta", "8f", 0, 0.2777, 0.611], ["Se", "4c", 0, 0.8265, 0.25], ["Se", "8f", 0, 0.0834, 0.1393], ["Se", "8f", 0, 0.3532, 0.0487]], "relaxed_in": "r²SCAN+rVV10", "starting_structure": "a calculated one from the Materials Project"}, "ground_state": {"method": "r²SCAN+rVV10", "program": "dft", "energy_above_hull_meV_per_atom": 0, "magnetic_order": "none"}, "notes_on_the_results": {"notes": ["The bands are r²SCAN's, corrected by a fit to HSE06's own levels at 60 k-points. Near the edges the fit misses a point that is left out of it by about 25 meV, on average.", "The bands have an overlap of 0.09 eV, against an overlap of 0.08 eV in r²SCAN with spin–orbit coupling. A narrow gap or an overlap can change much with the method, and these results with it. HSE06 was made self-consistent on a thin k-mesh, which can widen a narrow gap by about 0.05 eV.", "Within 0.3 eV of their top, the valence bands have maxima at the zone-boundary point k = (0, 1, 0) (one valley). Here k is in the reciprocal axes of the conventional cell. Near the valence band's top the fit misses one of HSE06's own levels by 58 meV, so a valley there may be only the fit's, and the holes' masses and coefficients may be well off. Near the conduction band's bottom the fit misses one of HSE06's own levels by 98 meV. Valleys with a barrier of under 15 meV between them count as one.", "If the real crystal has a gap, even HSE06 may leave it too narrow or closed, since the structure was relaxed without one, which can move the bonds that set it.", "The undoped crystal's own electrons and holes change the coefficient by 10 μV/K or more up to 10²⁰ per cm³ at 300 K, up to 10²⁰ at 600 K and up to 10²¹ at 900 K, and the second set's often at heavier doping and lower temperature too. Those values, of which some even have their sign reversed, hang on the overlap, and on giving electrons and holes the same relaxation time.", "The undoped values hang on the overlap, and the coefficient above all on the assumption that electrons and holes have the same relaxation time. At 900 K the two sets disagree even in its sign, so the bands alone don't settle it.", "The values without an axis are for grains of all orientations side by side. It can conduct under 5% as well along b as it does at best, so the coefficient there is of little use, and a few carriers of the other sign can set it.", "The highest power factor is sought among the dopings of 10¹⁷ to 10²¹ per cm³ that give the coefficient the carriers' own sign, and leave the Fermi level within 0.5 eV of the overlap. At 300, 600 and 900 K its coefficient is under 100 μV/K in size, so the carriers' own conduction of heat would leave a poor thermoelectric.", "The remaining notes are on the crystal's structure and ground state.", "The ground state's bands, in r²SCAN+rVV10, touch or overlap only slightly, and that functional can close a real gap."]}, "run_times": {"this_property": ["r²SCAN single point (16 atoms, 40 k-points): 13 s on 4 vCPUs (AMD EPYC).", "r²SCAN single point (16 atoms, 324 k-points): 18 s on 16 vCPUs (AMD EPYC).", "r²SCAN single point with band energies, 4 runs (16 atoms, 160 k-points): from 12 s (bands at 42 k-points) to 46 s (bands at 430 k-points) on 16 vCPUs (AMD EPYC), summing to 1.7 min.", "r²SCAN+SOC single point with band energies, 15 runs (16 atoms, 160 k-points): from 63 s (bands at 6 k-points) to 2.1 min (bands at 53 k-points) on 16 vCPUs (AMD EPYC), summing to 24 min.", "Gaussian-process model of a hybrid's correction to the bands, 5 runs: 3 to 5 s each on 4 vCPUs (Intel Xeon), summing to 22 s.", "HSE06+SOC single point with band energies, 9 runs (16 atoms, 12 k-points, bands at 6 k-points, light settings): 97 s to 2.9 min each on 32 vCPUs, summing to 18 min.", "BoltzTraP2, band interpolation and Boltzmann transport (16 atoms, 12 bands, 630 irreducible k-points): 32 s on 4 vCPUs (Intel Xeon).", "BoltzTraP2, band interpolation and search for valleys (16 atoms, 12 bands, 630 irreducible k-points): 25 s on 4 vCPUs (Intel Xeon).", "Together these used 17 vCPU-hours."]}}